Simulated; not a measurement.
{"formula": "V6C2N", "space_group": "P-31m", "property": "surface energy and work function", "of": {"face": "(1 0 -1 0)", "terminations": ["V2N, with V2C at 1.45 Å beneath it as cut", "V2C, with V2C at 1.39 Å beneath it as cut"]}, "method": {"name": "r²SCAN on a slab", "program": "dft", "known_error": "In our r²SCAN tests, work functions were 0.2 eV too low on average and up to 0.7 (37 faces of 16 crystals), and five elements' mean surface energies within 21% of measurement; compounds' are untested."}, "notes": ["The surface stress is rough: in our test on one face of a metal, it went from 0.8 to 1.9 N/m with the mesh and the thickness.", "The cut breaks 54.0 V–V (2.74 to 2.92 Å), 9.0 V–C (2.01 Å) and 9.0 V–N (2.00 Å) bonds per nm², for the two new faces together.", "The slab's two sides differ, so its energy and stress are their means, and any pair of numbers is in the order of the terminations.", "The slab is bare and stoichiometric. A learned potential (PET-OMat) chose its cut and starting positions, from which r²SCAN relaxed it, with its middle held. A reconstruction may have been missed, and no other thickness was tried."], "structure": {"cell": {"a": 4.961, "c": 4.477}, "sites": [["V", "6k", 0.3403, 0, 0.2589], ["C", "2c", "1/3", "2/3", 0], ["N", "1b", 0, 0, 0.5]], "relaxed_in": "r²SCAN", "starting_structure": "a calculated one, made by putting other elements into a structure from the Materials Project or the Crystallography Open Database and relaxing it with the learned potential PET-OMat", "slab": {"atoms": 27, "thickness_A": 12.9, "surface_cell": {"a": 4.48, "b": 4.96, "gamma": 90.0}}}, "values": {"mean_surface_energy_J_per_m2": 3.35, "work_function_eV": [3.55, 3.49], "mean_tensile_surface_stress_averaged_over_directions_N_per_m": -0.2, "outer_atoms_move_out_from_slab_middle_A": [{"V": -0.18, "N": 0.01}, {"V": -0.11, "C": 0.0}]}, "ground_state": {"method": "r²SCAN", "program": "dft", "energy_above_hull_meV_per_atom": 0, "magnetic_order": "none"}, "notes_on_the_results": {"notes": ["Another cut of this face gives 3.25 J/m²."]}, "run_times": {"this_property": ["The learned potential PET-OMat, first guess at the structure, which DFT may not use (9 atoms): 8 s on 4 vCPUs (AMD EPYC).", "The learned potential PET-OMat, screening and relaxations of candidate slabs, 4 runs (at most 112 atoms): from 61 s (1 face) to 5.4 min (12 faces) on 16 vCPUs, summing to 8.9 min.", "r²SCAN relaxation in a fixed cell, 5 runs (cell with vacuum): from 17 s (27 atoms, 64 k-points, 6 steps) to 76 s (54 atoms, 40 k-points, 9 steps) on 16 vCPUs, summing to 4.0 min.", "r²SCAN single point, 9 runs: from 14 s (27 atoms, 121 k-points, cell with vacuum) to 2.1 min (36 atoms, 99 k-points, cell with vacuum) on 16 vCPUs, summing to 7.6 min.", "r²SCAN single point (9 atoms, 1,815 k-points): 29 s on 4 vCPUs (Intel Xeon).", "Together these used 5.5 vCPU-hours.", "These runs were for 5 cuts of its faces together."]}}